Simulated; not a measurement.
{"formula": "Sn5W8O22", "space_group": "P6_3/m", "property": "point defect", "of": {"defect": "interstitial H"}, "method": {"name": "HSE06 supercell at one k-point, with the atoms held where r²SCAN left them after a search in PBEsol, and corrected for its size", "program": "VASP 6.6.1, with our DFT code for the band gap and the permittivities, and pydefect 0.10.1 for the correction", "known_error": "Hydrogen's levels were 0.09 eV from measured ones on average in eight semiconductors."}, "notes": ["Charges from +1 to −1 were calculated, in a supercell of 210 atoms whose images lie 13.4 Å apart. There, at one mean-value k-point, away from Γ, VASP relaxed twelve defect structures with PBEsol, and then, with r²SCAN, the best at each charge that the defect held. A relaxation stops, often at its first step in the second functional, once it is predicted to gain under 4 meV more in the first or 8 meV in the second, and that gain is counted. One that runs out of steps may have up to 50 meV left. The size correction (after Kumagai and Oba) uses a static permittivity of 16 to 25 by axis.", "Only its likeliest places were calculated, so a lower one may have been missed. Only the nearest neighbours are listed, so longer bonds may be left out.", "The remaining notes are on the crystal's structure and ground state.", "The gap in r²SCAN is typically 20 to 30% too narrow, by our tests."], "caution": "Some of these results are doubtful; see the notes after them.", "structure": {"cell": {"a": 7.735, "c": 18.634}, "sites": [["Sn", "4f", "1/3", "2/3", 0.0681], ["Sn", "6h", 0.1153, 0.3109, 0.25], ["W", "4f", "1/3", "2/3", 0.6702], ["W", "12i", 0.0561, 0.2225, 0.5599], ["O", "2a", 0, 0, 0.25], ["O", "6h", 0.4656, 0.1657, 0.25], ["O", "12i", 0.0563, 0.2334, 0.1224], ["O", "12i", 0.1219, 0.465, 0.6246], ["O", "12i", 0.1336, 0.72, 0.0029]], "relaxed_in": "r²SCAN", "starting_structure": "a calculated one from the Open Quantum Materials Database"}, "values": {"host_band_gap_eV": 2.36, "stable_charges": [1, 0], "transition_levels": [{"charges": "+1/0", "above_valence_band_eV": null, "below_conduction_band_eV": null}]}, "ground_state": {"method": "r²SCAN", "program": "our DFT code", "energy_above_hull_meV_per_atom": 6, "magnetic_order": "none"}, "notes_on_the_results": {"notes": ["VASP then ran HSE06 on three of the defect's structures and on the perfect cell, with the atoms held. Those are the states that were stable in r²SCAN or might become so, and the hybrid hasn't tested any other charge. The valence-band top is the perfect cell's highest level, moved by r²SCAN's step from its k-point to the true top, and the gap of 2.4 eV is HSE06's by our DFT code. These values leave out spin–orbit coupling, which narrows the ground state's gap by 0.07 eV.", "A carrier is widely spread in the hybrid. In so small a cell its exchange with itself and the size correction then make its level too deep, so that isn't settled.", "As the Fermi level rises through the gap, the defect's charge goes from +1 to 0. (+1/0) isn't settled, and came out 1.96 eV above the valence-band top and 0.40 eV below the conduction-band bottom. No negative state was found to be stable in the gap.", "Counting from the valence-band top, the study from r²SCAN's energies, in the same gap, has (+1/0) not settled.", "At a charge of +1, it has 1 O at 0.99 Å. At a charge of 0, with one unpaired electron and 49% of the atoms' spin on four W, it has 1 O at 1.00 Å.", "At a charge of 0 a carrier has a wide orbital, which in so small a cell gains up to 0.05 eV too much by exchange with itself, so it may be bound that much less. At a charge of 0 the structure wasn't relaxed in the hybrid, and may spread the electron too far in so polar a crystal, so its level may be deeper."]}, "run_times": {"this_property": ["Our DFT code, HSE06 single point with band energies (70 atoms, 9 k-points, bands at 1 k-point): 3.8 min on 32 vCPUs (AMD EPYC).", "Our DFT code, r²SCAN single point with band energies (70 atoms, 32 k-points, bands at 4 k-points): 19 s on 16 vCPUs (AMD EPYC).", "Our DFT code, r²SCAN DFPT Γ-point phonons, permittivity and Born charges with their ground state (70 atoms, 32 k-points, further k-points of its own for the field's response): 17 min on 16 vCPUs (AMD EPYC).", "pydefect, finite-size charge corrections, 31 runs: 2 to 14 s each on 4 vCPUs (AMD EPYC), summing to 3.2 min.", "Its runs, timed or not, include those on the perfect crystal, and the semilocal search for the defect's structures."]}}